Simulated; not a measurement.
{"formula": "ZnGeAs2", "space_group": "I-42d", "property": "sound speeds, the Debye temperature, and rough estimates of the thermal conductivity", "method": {"name": "Christoffel's equation for sound, starting from the crystal as relaxed in PBE", "program": "dft", "run_in": "PBE", "by_quantity": ["Debye temperature, longitudinal speed of sound, transverse speed of sound: PBE, from the elastic constants"], "in_general": "The elastic constants, from strained cells in the ground state's own method, give the speeds and the Debye temperature. Cahill's model gives the conductivity of a glass, and Slack's formula a rough one for the crystal, with no scattering calculated and the anharmonicity guessed from Poisson's ratio. In our test on 51 measured crystals, with r²SCAN's elastic constants, Slack's was typically off by a factor of 2.6, either way. The ground state's own program gives the stresses. Our own scripts fit the elastic constants to them, and apply the published formulas."}, "values": {"longitudinal_sound_speed_of_a_polycrystal_in_km/s": 4.63, "shear_sound_speed_of_a_polycrystal_in_km/s": 2.7, "Debye_mean_of_the_sound_speeds_in_km/s": 2.97, "highest_sound_speed_in_any_direction_in_km/s": 4.92, "lowest_sound_speed_in_any_direction_in_km/s": 2.23, "acoustic_impedance_of_a_polycrystal_in_MRayl": 23.6, "Debye_temperature_from_the_elastic_constants_in_K": 309, "least_lattice_thermal_conductivity_at_300_K_by_Cahill's_model_in_W/(m_K)": 0.64, "lattice_thermal_conductivity_at_300_K_by_Slack's_formula_in_W/(m_K)": null}, "structure": {"cell": {"a": 5.75, "c": 11.358}, "sites": [["Zn", "4a", 0, 0, 0], ["Ge", "4b", 0, 0, 0.5], ["As", "8d", 0.2501, 0.25, 0.125]], "relaxed_in": "PBE", "starting_structure": "a measured one from the Crystallography Open Database"}, "notes_on_the_results": {"notes": ["Sound, from the elastic constants by the DFT code's PBE: in a polycrystal 4.63 km/s lengthwise and 2.70 in shear, from a bulk modulus of 59.4 GPa, a shear modulus of 37.2 GPa and a density of 5.09 g/cm³. Its acoustic impedance is 23.6 MRayl.", "The three waves' speeds in km/s are 4.29, 3.08 and 3.05 along a; 4.27, 3.08 and 3.08 along c. Over all directions they range from 2.23 to 4.92.", "Debye temperature: 309 K, from a mean speed of 2.97 km/s, which is over the single crystal's directions and weights the slowest waves most.", "Cahill's model gives 0.64 W/(m K) at 300 K for the conductivity that its lattice would have as a glass, which is roughly the least that it could have.", "In PBE it is a metal, whose electrons carry and scatter heat, so Slack's estimate is left out."]}, "run_times": {"this_calculation": ["PBE relaxation in a fixed cell for the elastic constants, 4 runs (8 atoms, 12×12×12 k-mesh, 5 steps): 75 s to 3.5 min each on 16 vCPUs (AMD EPYC), summing to 8.8 min."]}}